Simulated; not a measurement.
{"formula": "Sc3TiGa12", "space_group": "P4/mmm", "property": "relaxed structure and formation energy", "method": {"name": "r²SCAN", "program": "dft", "known_error": "On alloys and other crystals with few anions or none in our tests, it missed measured formation enthalpies by 0.05 eV per atom and volumes by 1.5% on average. Its competing phases and elements may have used any of our builds. Put on one zero, their energies agreed within 0.13 meV per atom in nine of ten, but about one magnetic run in fifty ended in another state."}, "notes": ["A learned potential took the relaxation's first steps, and DFT finished it. No distortion of lower symmetry was looked for, except any that an order of spins or orbitals brings, so the crystal may be unstable against one.", "The hull is built from a list of measured and predicted phases of these elements, in the same method. Most of those were relaxed by a learned potential and then loosely by DFT, which in a few left the potential's cell as it was.", "In our tests the cohesive energies of 22 transition metals missed by 0.4 eV per atom on average, and a compound carries its elements' errors in proportion.", "The states at the Fermi level are averaged over about 0.1 eV.", "A label such as Sc1 counts that element's sites, in the structure's order.", "The formation energy is relative to hcp Sc (ferromagnetic in r²SCAN, unlike the real metal; the moments lower that metal by about 40 meV per Sc atom), ω-Ti (lower in r²SCAN than its usual form) and α-Ga.", "Our list of phases has no other structure of this formula, so none was compared."], "structure": {"cell": {"a": 4.043, "c": 16.14}, "sites": [["Sc", "1a", 0, 0, 0], ["Sc", "2g", 0, 0, 0.2543], ["Ti", "1b", 0, 0, 0.5], ["Ga", "1c", 0.5, 0.5, 0], ["Ga", "1d", 0.5, 0.5, 0.5], ["Ga", "2h", 0.5, 0.5, 0.2527], ["Ga", "4i", 0, 0.5, 0.1266], ["Ga", "4i", 0, 0.5, 0.3799]], "relaxed_in": "r²SCAN", "before_relaxation": {"source": "a calculated one from the Alexandria database", "space_group": "P4/mmm", "cell": {"a": 4.083, "c": 16.367}, "sites": [["Sc", "1a", 0, 0, 0], ["Sc", "2g", 0, 0, 0.2546], ["Ti", "1b", 0, 0, 0.5], ["Ga", "1c", 0.5, 0.5, 0], ["Ga", "1d", 0.5, 0.5, 0.5], ["Ga", "2h", 0.5, 0.5, 0.252], ["Ga", "4i", 0, 0.5, 0.1265], ["Ga", "4i", 0, 0.5, 0.3797]]}}, "values": {"formation_energy_eV_per_atom": -0.468, "energy_above_hull_meV_per_atom": 16, "cohesive_energy_eV_per_atom": 3.65, "band_gap_eV": 0.0, "states_at_fermi_level_per_eV_per_atom": 0.4, "unenhanced_sommerfeld_coefficient_mJ_per_K2_per_mol_of_atoms": 0.94, "density_g_per_cm3": 6.41, "volume_Å3_per_atom": 16.49, "magnetic_order": "none", "dimensions_of_bonding": 3, "is_polar": false, "nearest_neighbours_Å": {"Ga–Ga": 2.8, "Ti–Ga": 2.8, "Sc–Ga": 2.86}, "neighbours": {"Sc1 and Sc2": "12 Ga at 2.86 to 2.89 Å [cuboctahedron]", "Ti": "12 Ga (8 at 2.80 and 4 at 2.86 Å) [cuboctahedron]", "Ga1, Ga3 and Ga4": "4 Sc at 2.86 to 2.89 Å and 8 Ga at 2.86 to 2.88 Å [cuboctahedron]", "Ga2": "8 Ga at 2.80 Å and 4 Ti at 2.86 Å [cuboctahedron]", "Ga5": "2 Ti at 2.80 Å, 8 Ga (2 at 2.80, 4 at 2.86 and 2 at 2.88 Å) and 2 Sc at 2.86 Å [cuboctahedron]"}, "shortest_distances_of_other_pairs_Å": {"Sc–Ti": 3.96}, "lowest_mixture_of_other_formulas": [{"formula": "ScGa3", "space_group": "Pm-3m", "share_of_atoms": 0.75, "formation_energy_eV_per_atom": -0.513, "structure_is_from": "the Materials Project"}, {"formula": "TiGa3", "space_group": "I4/mmm", "share_of_atoms": 0.25, "formation_energy_eV_per_atom": -0.397, "structure_is_from": "the Materials Project"}], "energy_above_that_mixture_meV_per_atom": 16}, "notes_on_the_results": {"notes": ["The relaxed crystal is itself among the listed phases, one from Alexandria.", "No lower state came from starting with parallel or opposed spins."]}, "run_times": {"relaxation_and_ground_state": ["The learned potential PET-MAD, first guess at the structure, which DFT may not use (16 atoms): 11 s on 4 vCPUs (Intel Xeon).", "r²SCAN single point, 4 runs (16 atoms): from 11 s (32 k-points, spin-polarised) to 18 s (144 k-points, spin-polarised, light settings) on 4 vCPUs (AMD EPYC), summing to 57 s.", "r²SCAN single point, 4 runs: from 16 s (16 atoms, 864 k-points) to 24 s (32 atoms, 72 k-points, spin-polarised, light settings) on 16 vCPUs (AMD EPYC), summing to 80 s.", "r²SCAN relaxation, 2 runs (16 atoms): 11 s (243 k-points, 5 steps) and 25 s (864 k-points, 4 steps) on 16 vCPUs (AMD EPYC).", "r²SCAN single point with band energies (16 atoms, 196 k-points, bands at 103 k-points): 17 s on 16 vCPUs (AMD EPYC).", "Together these used 40 vCPU-minutes."]}}